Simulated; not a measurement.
{"formula": "HgCd2S3", "space_group": "Cc", "property": "point defect", "of": {"defect": "F on S's site", "site": ["S", "4a", 0.3729, 0.4159, 0.123]}, "method": {"name": "HSE06 supercell at one k-point, with the atoms held where r²SCAN+rVV10 left them after a search in PBEsol, and corrected for its size", "program": "VASP 6.6.1, with our DFT code for the band gap and the permittivities, and pydefect 0.10.1 for the correction", "known_error": "Twenty donors' levels were 0.13 eV from measured ones on average, but the eight deeper than 0.1 eV were 0.3 off and the worst 1.2."}, "notes": ["Only the nearest neighbours are listed, so longer bonds may be left out.", "A shallow level's depth isn't the hybrid's own, since the model takes its mass and permittivity from the study in r²SCAN.", "The remaining notes are on the crystal's structure and ground state.", "Without spin–orbit coupling, a narrow gap in r²SCAN+rVV10 of a compound of Sb, Te, Hg or Tl can be too wide as well as too narrow."], "values": {"host_band_gap_eV": 1.52, "stable_charges": [1, 0], "transition_levels": [{"charges": "+1/0", "above_valence_band_eV": 1.51, "below_conduction_band_eV": 0.01, "kind": "shallow donor"}]}, "structure": {"cell": {"a": 7.182, "b": 12.436, "c": 7.188, "beta": 109.53}, "sites": [["Hg", "4a", 0, 0.0841, 0], ["Cd", "4a", 0.0001, 0.25, 0.5002], ["Cd", "4a", 0.4985, 0.0829, 0.5002], ["S", "4a", 0.3729, 0.4159, 0.123], ["S", "4a", 0.3739, 0.2483, 0.6266], ["S", "4a", 0.3774, 0.0837, 0.1266]], "relaxed_in": "r²SCAN+rVV10", "starting_structure": "a calculated one from the Alexandria database"}, "ground_state": {"method": "r²SCAN+rVV10", "program": "our DFT code", "energy_above_hull_meV_per_atom": 18, "magnetic_order": "none"}, "notes_on_the_results": {"notes": ["Charges from +1 to −1 were calculated, in a supercell of 48 atoms whose images lie 11.0 Å apart. There, at one mean-value k-point, away from Γ, VASP relaxed twelve defect structures with PBEsol, and then, with r²SCAN+rVV10, the best at each charge that the defect held. A relaxation stops, often at its first step in the second functional, once it is predicted to gain under 4 meV more in the first or 8 meV in the second, and that gain is counted. One that runs out of steps may have up to 50 meV left. The size correction (after Kumagai and Oba) uses a static permittivity of 11.8 to 12.6 by axis. Of three sites it is on the one that is lowest at a charge of +1, by 0.09 and 0.11 eV in PBEsol. Its other charges were started only there, and on another site its levels may differ.", "VASP then ran HSE06 on two of the defect's structures and on the perfect cell, with the atoms held. Those are the states that were stable in r²SCAN or might become so, and the hybrid hasn't tested any other charge. The valence-band top is the perfect cell's highest level, moved by r²SCAN's step from its k-point to the true top, and the gap of 1.5 eV is HSE06's by our DFT code. These values leave out spin–orbit coupling, which hardly changes the ground state's gap.", "As the Fermi level rises through the gap, the defect's charge goes from +1 to 0. (+1/0) is shallow: no deeper state of its electron was found, and a hydrogen-like model with a calculated band mass of 0.13 free-electron masses binds it by roughly 0.012 eV. No negative state was found to be stable in the gap (though the crossing (+1/−1) lies only 0.12 eV inside the conduction band).", "Counting from the valence-band top, the study from r²SCAN+rVV10's energies, in the same gap, has (+1/−1) at 1.38 eV.", "At a charge of +1, it has 2 Cd at 2.21 Å, where S had 2 Cd at 2.53 Å and 2 Hg at 2.55 Å (of which 2 Hg are now 3.27 to 3.41 Å away), and lies 0.4 Å off the site."]}, "run_times": {"this_property": ["Our DFT code, r²SCAN single point, 2 runs (12 atoms): 10 s (32 k-points) and 32 s (135 k-points) on 4 vCPUs (AMD EPYC).", "Our DFT code, r²SCAN single point with band energies (12 atoms, 84 k-points, bands at 150 k-points): 22 s on 16 vCPUs (AMD EPYC).", "Our DFT code, r²SCAN single point with band energies, 2 runs (12 atoms): 18 s (4×4×4 k-mesh, bands at 4 k-points) and 33 s (84 k-points, bands at 5 k-points) on 4 vCPUs (AMD EPYC).", "Our DFT code, HSE06 single point (12 atoms, 63 k-points): 2.4 min on 16 vCPUs (AMD EPYC).", "Our DFT code, r²SCAN DFPT Γ-point phonons, permittivity and Born charges with their ground state (12 atoms, 84 k-points, 288-point k-mesh for the density and further k-points of its own for the field's response): 5.0 min on 16 vCPUs (AMD EPYC).", "pydefect, finite-size charge corrections, 13 runs: 2 to 3 s each on 4 vCPUs, summing to 31 s.", "Its runs, timed or not, include those on the perfect crystal, and the semilocal search for the defect's structures."]}}